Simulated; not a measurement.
{"material": "amorphous Ga₅₂Zn₃₄Sn₁₄ oxide", "family": "amorphous oxide semiconductors", "design": {"base": "Ga", "second": "Zn", "second_percent": 34, "third": "Sn", "third_percent": 14, "fourth": null, "fourth_percent": 0}, "nominal_atomic_percent": {"Ga": 21.67, "O": 58.33, "Sn": 5.83, "Zn": 14.17}, "method": "One cell of this glass, which learned potentials quenched from the melt and DFT then relaxed. One cell's values scatter about the glass's. Springs kept the hot anions from pairing. So fast a quench leaves more disorder than a real glass has, and the composition may really crystallise or unmix. VASP then calculated the cells in r²SCAN+rVV10 at one k-point, without spin. A cell counts as relaxed if no force is over 0.15 eV/Å. A learned potential proposes how the ions follow a strain or a field, and directions in which it slides are pinned. That can leave one cell's modulus a fifth too high. The moduli are Voigt's averages, an upper bound. Neighbours are counted within 1.32 times the cation's usual distance to its three nearest anions, and their means are over the cations. The mean bond length averages each kind of bond's median. The formation energy is from the elements' crystals and molecules, whose runs had their own cutoff and k-meshes, with no correction. The electrons' responses are plain r²SCAN's. ε∞ is from our DFT code, by perturbation theory on a 3×3×3 mesh, with the cells as VASP had relaxed them. The ions' part of κ is VASP's, with Born charges from a finite field at one k-point. The spectrum is VASP's, of independent electrons on a 3×3×3 mesh, with the empty bands raised by HSE06's shift. Tauc's line is fitted where α is 30,000 to 200,000 per cm, and no gap is given where it ends well below the cells' lowest transitions. The index is at 633 nm, from our DFT code's ε∞, with that spectrum's dispersion.", "check_against_measurements": {"summary": "Against measurements on dense films and bulk glasses of oxides and oxynitrides, this method's mean error, and its root-mean-square error in a change, were: density 1% low and 5% (45 cases); Young's modulus 18% low and 21% (29 cases); index 1% high and 3% (34 cases); dielectric constant κ 3% low and 37% (76 cases); Tauc gap 13% low and 23% (31 cases, and 1 with no value). Over amorphous materials of all sorts, they were 1% high and 2% for 50 bond lengths, and 1% high and 13% for 53 coordination numbers. No formation energy or thermal conductivity was compared. Those cases had ε∞ from VASP's finite field at one k-point, so the index and κ with our DFT code's ε∞ haven't been compared with measurements.", "properties": {"density": {"bar": "met", "least_change_taken_as_resolved": "12%"}, "Young's modulus": {"bar": "missed, with an error in a change of 21% (23% among films), against a bar of 11% and 64% for predicting no change", "least_change_taken_as_resolved": "26%"}, "refractive index": {"bar": "missed, with an error in a change of 4.1% among films, against a bar of 3.5% and 19% for predicting no change", "least_change_taken_as_resolved": "7%"}, "dielectric constant κ": {"bar": "missed, with an error in a change of 37% (45% among films), against a bar of 15% and 90% for predicting no change", "least_change_taken_as_resolved": "57%"}, "mean bond length": {"bar": "missed, with an error in a change of 2.7% among films, against a bar of 2% and 22% for predicting no change", "least_change_taken_as_resolved": "4%"}, "mean coordination number": {"bar": "missed, with an error in a change of 13% (15% among films), against a bar of 10% and 69% for predicting no change", "least_change_taken_as_resolved": "17%"}}}, "atoms_in_the_cell": {"Ga": 22, "O": 59, "Sn": 6, "Zn": 14}, "density_g_per_cm3": 5.68, "youngs_modulus_gpa": 112.596, "mean_coordination": 4.667, "mean_bond_length_angstrom": 1.957, "formation_energy_ev_per_atom": -1.849, "static_dielectric_constant": 13.29, "refractive_index": 2.007, "bulk_modulus_gpa": 90.349, "shear_modulus_gpa": 43.564, "electronic_dielectric_constant": 3.883, "hse06_gap_between_levels_at_gamma_ev": 2.915, "failures": [], "structure_from_the_learned_potential": {"cubic_cell_side_angstrom": 10.661, "positions_angstrom": {"Ga": [[1.912, 7.74, 8.851], [5.841, 4.527, 1.141], [3.006, 0.858, 1.548], [5.854, 1.333, 10.39], [6.921, 7.74, 6.753], [8.379, 0.495, 2.005], [8.599, 5.794, 0.341], [1.857, 3.586, 1.226], [1.501, 9.76, 5.963], [5.693, 7.03, 9.605], [1.472, 1.781, 4.153], [0.459, 9.771, 2.778], [2.613, 0.816, 8.902], [9.945, 8.731, 0.313], [4.246, 9.392, 7.459], [8.188, 0.373, 9.258], [9.76, 3.453, 2.4], [4.122, 9.32, 0.166], [9.65, 8.925, 8.091], [3.276, 8.769, 3.307], [0.77, 4.661, 8.968], [5.417, 4.822, 6.322]], "O": [[0.027, 8.713, 6.439], [3.143, 7.717, 10.198], [1.608, 5.576, 5.267], [3.029, 2.611, 2.248], [1.881, 5.275, 2.046], [8.645, 2.116, 2.873], [5.704, 8.383, 0.184], [3.584, 7.032, 2.778], [3.06, 9.611, 1.695], [7.314, 6.162, 9.504], [5.522, 7.988, 7.932], [2.838, 0.1, 6.776], [2.741, 8.228, 7.171], [1.451, 0.684, 2.731], [9.973, 10.5, 1.117], [9.91, 5.326, 6.573], [9.543, 5.262, 2.111], [9.548, 2.647, 6.101], [8.696, 7.51, 1.017], [2.149, 1.362, 10.631], [0.895, 0.283, 8.568], [4.575, 1.064, 4.186], [0.902, 3.263, 7.73], [2.547, 2.773, 5.291], [7.608, 4.242, 0.727], [4.806, 8.823, 4.307], [7.605, 1.165, 0.38], [5.118, 4.41, 2.786], [5.221, 3.082, 10.601], [8.592, 7.493, 7.503], [1.708, 9.067, 4.23], [2.228, 4.247, 10.139], [7.309, 8.72, 5.288], [9.718, 5.103, 9.547], [0.57, 8.273, 1.68], [1.601, 6.057, 8.137], [0.599, 0.762, 5.565], [8.994, 10.618, 7.469], [5.475, 3.035, 6.069], [4.334, 5.827, 5.2], [7.007, 10.068, 2.67], [6.691, 6.687, 2.611], [6.924, 5.867, 6.392], [9.896, 7.195, 4.105], [7.547, 3.633, 8.102], [0.146, 3.002, 0.968], [4.383, 5.217, 7.836], [3.806, 10.079, 9.138], [9.573, 10.272, 3.68], [6.568, 1.087, 8.699], [7.352, 1.079, 5.284], [0.351, 3.3, 3.867], [5.31, 10.585, 6.509], [0.254, 8.296, 9.371], [4.727, 0.44, 0.782], [4.776, 5.6, 10.604], [8.631, 9.332, 9.692], [3.675, 2.234, 8.205], [9.491, 1.827, 9.309]], "Sn": [[0.501, 3.945, 5.818], [4.046, 1.61, 6.162], [10.407, 1.44, 7.459], [6.151, 10.319, 4.583], [8.372, 5.437, 7.869], [4.027, 3.953, 9.281]], "Zn": [[4.731, 2.718, 3.35], [0.375, 6.547, 2.51], [8.394, 6.502, 3.254], [0.188, 1.233, 0.014], [9.201, 8.906, 4.946], [0.142, 6.868, 5.816], [2.969, 5.367, 3.748], [6.953, 8.391, 1.648], [9.13, 1.345, 4.654], [7.065, 2.061, 6.942], [2.971, 6.27, 6.649], [3.153, 6.453, 0.977], [8.138, 3.105, 9.903], [5.309, 6.876, 3.846]]}}, "structure_relaxed_by_dft": {"cubic_cell_side_angstrom": 10.628, "positions_angstrom": {"Ga": [[1.918, 7.716, 8.79], [5.895, 4.746, 1.326], [2.978, 0.82, 1.563], [5.815, 1.354, 10.408], [6.894, 7.696, 6.706], [8.36, 0.463, 2.02], [8.606, 5.768, 0.31], [1.839, 3.526, 1.195], [1.503, 9.753, 5.945], [5.64, 6.971, 9.529], [1.523, 1.828, 4.055], [0.437, 9.69, 2.78], [2.608, 0.872, 8.874], [9.923, 8.685, 0.316], [4.238, 9.384, 7.449], [8.133, 0.367, 9.239], [9.693, 3.445, 2.364], [4.113, 9.278, 0.163], [9.612, 8.891, 8.068], [3.24, 8.702, 3.291], [0.811, 4.639, 8.919], [5.421, 4.809, 6.343]], "O": [[0.026, 8.699, 6.42], [3.165, 7.663, 10.12], [1.613, 5.565, 5.185], [2.922, 2.564, 2.367], [1.883, 5.216, 2.028], [8.581, 2.112, 2.865], [5.702, 8.363, 0.123], [3.585, 6.98, 2.754], [3.008, 9.526, 1.663], [7.301, 6.137, 9.458], [5.485, 7.961, 7.872], [2.807, 0.165, 6.803], [2.718, 8.249, 7.11], [1.432, 0.622, 2.721], [9.955, 10.445, 1.104], [9.927, 5.313, 6.56], [9.545, 5.261, 2.082], [9.502, 2.668, 6.088], [8.641, 7.487, 1.037], [2.169, 1.456, 10.621], [0.871, 0.312, 8.605], [4.52, 1.028, 4.179], [0.924, 3.226, 7.696], [2.542, 2.812, 5.282], [7.594, 4.24, 0.771], [4.781, 8.775, 4.287], [7.578, 1.135, 0.398], [4.969, 4.405, 2.862], [5.215, 3.092, 0.068], [8.566, 7.466, 7.463], [1.684, 8.999, 4.234], [2.257, 4.26, 10.112], [7.261, 8.664, 5.224], [9.724, 5.104, 9.495], [0.573, 8.19, 1.679], [1.649, 6.027, 8.064], [0.608, 0.795, 5.53], [8.947, 10.585, 7.434], [5.468, 3.028, 6.029], [4.347, 5.829, 5.224], [6.961, 9.993, 2.655], [6.604, 6.5, 2.467], [6.946, 5.831, 6.33], [9.821, 7.195, 4.084], [7.493, 3.629, 8.077], [0.114, 2.965, 0.936], [4.48, 5.26, 7.907], [3.787, 10.08, 9.127], [9.511, 10.241, 3.652], [6.507, 1.102, 8.692], [7.341, 1.057, 5.248], [0.332, 3.29, 3.832], [5.289, 10.572, 6.487], [0.255, 8.233, 9.338], [4.708, 0.424, 0.845], [4.782, 5.606, 0.015], [8.595, 9.287, 9.665], [3.693, 2.289, 8.196], [9.419, 1.84, 9.26]], "Sn": [[0.536, 3.926, 5.78], [4.025, 1.641, 6.162], [10.358, 1.443, 7.433], [6.116, 10.28, 4.562], [8.369, 5.409, 7.825], [4.096, 3.967, 9.331]], "Zn": [[4.703, 2.669, 3.335], [0.43, 6.48, 2.574], [8.367, 6.527, 3.123], [0.176, 1.205, 10.601], [9.157, 8.905, 4.966], [0.158, 6.859, 5.763], [3.056, 5.251, 3.698], [6.908, 8.359, 1.588], [9.128, 1.369, 4.635], [7.052, 2.038, 6.912], [2.974, 6.282, 6.577], [3.094, 6.42, 0.957], [8.042, 3.089, 9.896], [5.303, 6.861, 3.824]]}}, "run_times": ["r²SCAN response to a field in our DFT code, 4 runs (101 to 103 atoms): 30 to 33 s each on one H100."]}